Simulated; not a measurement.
{"formula": "ScAsS3", "space_group": "Pnma", "property": "surface energy and band edges", "of": {"face": "(0 0 1)", "termination": "S, with As at 0.87 Å beneath it as cut"}, "method": {"name": "r²SCAN+rVV10 on a slab, with HSE06 for the band edges that are marked so", "program": "dft", "known_error": "In our tests on ten faces, ionisation energies were on average 0.4 eV off in HSE06 and 0.8 in r²SCAN, and up to 1.1 and 1.7 too low (MgO), and seven faces' affinities 0.3 and 0.4 eV off on average, and up to 0.9 and 1.2; the surface energy is untested."}, "notes": ["Layers, chains or molecules can stay where the learned potential left them, with forces under the limit, so the outer atoms' moves are unsure.", "The cut breaks no bond between nearest neighbours.", "The slab is bare and stoichiometric. A learned potential (PET-OMat) chose its cut and starting positions, from which r²SCAN+rVV10 relaxed it, with its middle held. A reconstruction may have been missed."], "caution": "The crystal's structure or ground state is in some doubt; see the notes after the results.", "values": {"surface_energy_J_per_m2": 0.18, "ionisation_energy_eV": 6.17, "electron_affinity_eV": 5.13, "ionisation_energy_hse06_eV": 6.47, "electron_affinity_hse06_eV": 4.88, "gap_at_face_eV": 1.04, "tensile_surface_stress_averaged_over_directions_N_per_m": 0.3, "outer_atoms_move_out_from_slab_middle_A": {"S": 0.07}}, "structure": {"cell": {"a": 9.532, "b": 3.614, "c": 12.889}, "sites": [["Sc", "4c", 0.1503, 0.25, 0.0364], ["As", "4c", 0.0607, 0.25, 0.639], ["S", "4c", 0.1624, 0.25, 0.478], ["S", "4c", 0.304, 0.25, 0.2062], ["S", "4c", 0.4926, 0.25, 0.6183]], "relaxed_in": "r²SCAN+rVV10", "starting_structure": "a calculated one from the Alexandria database", "slab": {"atoms": 40, "thickness_A": 25.8, "surface_cell": {"a": 3.61, "b": 9.53, "gamma": 90.0}}}, "ground_state": {"method": "r²SCAN+rVV10", "program": "dft", "energy_above_hull_meV_per_atom": 48, "magnetic_order": "none"}, "notes_on_the_results": {"notes": ["The remaining notes are on the crystal's structure and ground state.", "At its size, the gap in r²SCAN+rVV10 is typically 20 to 40% too narrow, by our tests, and can be under half the real one."]}, "run_times": {"this_property": ["The learned potential PET-OMat, first guess at the structure, which DFT may not use (20 atoms): 13 s on 4 vCPUs (AMD EPYC).", "The learned potential PET-OMat, screening and relaxations of candidate slabs, 3 runs (at most 128 atoms): from 81 s (1 face) to 5.6 min (14 faces) on 16 vCPUs, summing to 8.8 min.", "r²SCAN+rVV10 relaxation in a fixed cell, 6 runs (cell with vacuum): from 18 s (20 atoms, 10 k-points, 7 steps) to 2.1 min (100 atoms, 7 k-points, 7 steps) on 16 vCPUs (AMD EPYC), summing to 5.3 min.", "r²SCAN+rVV10 single point, 3 runs (20 atoms): from 18 s (8 k-points, cell with vacuum) to 36 s (18 k-points, cell with vacuum) on 4 vCPUs (AMD EPYC), summing to 75 s.", "r²SCAN+rVV10 single point, 9 runs: from 8 s (20 atoms, 72 k-points) to 73 s (100 atoms, 8 k-points, cell with vacuum) on 16 vCPUs (AMD EPYC), summing to 4.1 min.", "r²SCAN+rVV10 single point with band energies, 3 runs (cell with vacuum): from 35 s (40 atoms, 18 k-points, bands at 21 k-points) to 2.5 min (100 atoms, 8 k-points, bands at 15 k-points) on 16 vCPUs (AMD EPYC), summing to 4.3 min.", "r²SCAN+rVV10 single point with band energies, 2 runs (20 atoms, bands at 1 k-point): 13 s (24 k-points) and 17 s (48 k-points) on 4 vCPUs (AMD EPYC).", "HSE06 single point with band energies (20 atoms, 48 k-points, bands at 2 k-points): 25 s on 32 vCPUs (AMD EPYC).", "HSE06 single point, 3 runs (cell with vacuum): from 33 s (20 atoms, 8 k-points) to 3.8 min (60 atoms, 5 k-points) on 16 vCPUs (AMD EPYC), summing to 5.6 min.", "Together these used 7.9 vCPU-hours.", "These runs were for 3 cuts of its faces together."]}}